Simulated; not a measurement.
{"subject": "a clean grain boundary", "material": "Rh (fcc)", "boundary": "Σ3 (111)[1-10] symmetric tilt boundary", "method": "Plane-wave PAW DFT in our DFT code, at 0 K, without vibrations or spin–orbit coupling. The cell is a periodic bicrystal of 12 atoms, with two equivalent boundaries about 13 Å apart. r²SCAN relaxed its atoms (to 0.01 eV/Å, from a shaken start in place of the program's test for saddles) and its third vector, with the other two held at r²SCAN's bulk lattice. The boundary's energy is the bicrystal's excess over the perfect crystal, on the same k-points in the plane. The work of separation is the energy to part one boundary into two faces in the same repeat, so it has no plastic work and no larger reconstruction. The faces are as the cut leaves them, and may keep part of the boundary. r²SCAN relaxed the faces on a coarser mesh, and their energy is on the bicrystal's. The values in PBEsol and RPBE are single points on r²SCAN's structures, scaled evenly to each method's own bulk volume. The bicrystal's mesh has 512 k-points, a Gaussian smearing of 0.15 eV is extrapolated to none, and the smooth cutoff's middle is 450 eV in r²SCAN, 450 eV in PBEsol and 450 eV in RPBE. The search for lower electronic states was on for these energies.", "search": "Potentials only proposed the structures. 3,485 trials, many with annealing, varied the grains' slide and the boundary's number of atoms, in repeats of up to 8 coincidence cells. Most ran on the learned potential NEP89, and the learned potential PET-MAD ranked the best. The first two searches, which were independent, ended on the same energy. No other form came close on the potential, and r²SCAN relaxed this one. The cut is the weakest that the potential found among 4 flat and wavy ones, with the two weakest compared in r²SCAN.", "lab_check": "This sort missed its lab check, of clean boundaries in metals. The median of three of our higher-energy boundaries stood for a polycrystal. The energies were measured hot, and ours are at 0 K. Works of separation are unchecked.", "our_tests": "These are of samples from all our crystals. Of 62 boundaries searched again, about three times as long and from other seeds, 4 fell by 3 to 5% in energy and no other by over 1%. In 30, grains 1.7 times as thick changed the energy by 1.3% on average (at most 6.5%), and the excess volume by 0.03 Å (10% of its mean). Relaxing 13 again, with no symmetry and the program's own tolerances and test for saddles, left 12 within 0.5%, while one grain of the other transformed. On six, VASP's r²SCAN was within 3% of our DFT code's in the work of separation, and in the energy within 4%, or 0.003 J/m² for a twin of 0.02.", "doubts": ["Some of these results are doubtful; see the notes after them."], "geometry": {"relation": "The upper grain is the lower one turned by 180° about the boundary's normal.", "disorientation_deg": 60.0, "lower_grain's_directions": {"x": "[1-10]", "y": "[11-2]"}, "r²SCAN_lattice_constants_A": [3.801, 3.801, 3.801], "in_series": ["symmetric tilt about [1-10], at 109.5° (the tilt angle, which is 0° on (001))", "symmetric tilt about [11-2], at 180.0° (the tilt angle, which is 0° on (1-10))", "twist on (111), at 60.0° (the twist angle)", "the misorientation of the (111) twin, on other planes through [1-10], at 0.0° (the plane's inclination to (111))"]}, "boundary_energy_J_m2": {"r²SCAN": 0.132, "PBEsol": 0.122, "RPBE": 0.107}, "work_of_separation_J_m2": {"r²SCAN": 4.39, "PBEsol": 4.78, "RPBE": 3.56}, "agreement": "The methods agree on the sign of the boundary's energy, and span 19% of r²SCAN's value. The methods agree on the sign of the work of separation, and span 28% of r²SCAN's value.", "r²SCAN_form": {"about": "A bond joins atoms within 3.24 Å. An atom is disturbed if its nearest shells, of twelve or more atoms, lie, as a root mean square, over a tenth of the shortest bond from their places in either grain. A hole's radius is the distance from its middle to the nearest nucleus. Counts are for one boundary.", "excess_volume_A3_per_A2": 0.0, "repeat_in_coincidence_cells": 1, "repeat's_area_A2": 6.3, "the_boundary's_plane_is": "a mirror", "disturbed_atoms_per_nm2": 16.0, "net_bonds_missing_per_nm2": 0.0, "bonds_cut_in_separation_per_nm2": 48.0, "shortest_distances_A": {"bicrystal": {"Rh–Rh": 2.68}, "bulk": {"Rh–Rh": 2.69}}, "roomiest_hole's_radius_A": {"bicrystal": 1.9, "bulk": 1.9}}, "r²SCAN_sites": {"about": "The 2 most disturbed of the boundary's unlike sites, and then the bulk's.", "columns": ["element", "height_over_the_boundary_A", "in_each_repeat", "bonds", "shortest_bond_A", "mean_bond_A", "voronoi_volume_A3", "bader_charge_e"], "rows": [["Rh", 0.0, 1, 12, 2.69, 2.69, 13.8, -0.01], ["Rh", 2.2, 2, 12, 2.68, 2.69, 13.7, 0.01], ["Rh", "bulk", null, 12, 2.69, 2.69, 13.7, 0.0]]}, "r²SCAN_structure": {"about": "The relaxed bicrystal, in Cartesian Å. One boundary lies at z = 13.17, and the other at about 0.", "cell": [[2.687, 0.0, 0.0], [1.344, 2.327, 0.0], [0.0, 0.0, 26.337]], "atoms": ["Rh 2.02 1.16 0.00", "Rh 0.67 0.39 2.20", "Rh 3.36 1.94 4.39", "Rh 2.02 1.16 6.58", "Rh 0.67 0.39 8.78", "Rh 3.36 1.94 10.97", "Rh 2.02 1.16 13.17", "Rh 3.36 1.94 15.37", "Rh 0.67 0.39 17.56", "Rh 2.02 1.16 19.75", "Rh 3.36 1.94 21.95", "Rh 0.67 0.39 24.14"]}, "notes_on_the_results": {"doubts": ["So small an energy is sensitive to the k-points. ", "In r²SCAN the cleaved cell is spin-polarised."]}, "run_times": ["search for the boundary's low forms, on the learned potential NEP89 (in LAMMPS) and the learned potential PET-MAD, 2 runs: 440 to 521 s each on 16 vCPUs (AMD EPYC).", "r²SCAN relaxation of the bulk, in our DFT code (1 atoms): 15 s on 16 vCPUs (AMD EPYC).", "r²SCAN relaxation of one form of the boundary, with single points of it and of the perfect crystal, in our DFT code (12 atoms): 24 s on 8 vCPUs (AMD EPYC).", "search for the boundary's lowest vacancy and self-interstitial, on the search's potentials (144 atoms): 170 s on 16 vCPUs (AMD EPYC).", "r²SCAN relaxation of the boundary's supercell, in our DFT code, 2 runs (144 atoms): 33 to 130 s each on 16 vCPUs (AMD EPYC).", "search for the weakest cut, on the learned potential PET-MAD (12 atoms): 13 s on 16 vCPUs (AMD EPYC).", "r²SCAN relaxation and single point of the cleaved cell, in our DFT code, 2 runs (12 atoms): 114 to 159 s each on 8 vCPUs (AMD EPYC).", "r²SCAN single points of the bicrystal and the perfect crystal, in our DFT code (12 atoms): 62 s on 8 vCPUs (AMD EPYC).", "PBEsol relaxation of the bulk, in our DFT code (1 atoms): 12 s on 16 vCPUs (AMD EPYC).", "PBEsol single points of the bicrystal and the perfect crystal, in our DFT code (12 atoms): 26 s on 8 vCPUs (AMD EPYC).", "PBEsol single point of the cleaved cell, in our DFT code (12 atoms): 49 s on 8 vCPUs (AMD EPYC).", "RPBE relaxation of the bulk, in our DFT code (1 atoms): 13 s on 16 vCPUs (AMD EPYC).", "RPBE single points of the bicrystal and the perfect crystal, in our DFT code (12 atoms): 30 s on 8 vCPUs (AMD EPYC).", "RPBE single point of the cleaved cell, in our DFT code (12 atoms): 45 s on 8 vCPUs (AMD EPYC)."]}